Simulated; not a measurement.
{"formula": "Sc2IrSn", "space_group": "P4/mmm", "property": "Mössbauer parameters", "of": {"nucleus": "193Ir"}, "method": {"name": "r²SCAN", "program": "dft", "known_error": "These runs use's own PAW data, which differ from the ground state's."}, "notes": ["Spin–orbit coupling is left out, which can move the gradients at and beside Ir and Sn. In our tests it moved some heavy elements' by next to nothing, and Bi's in Bi₂Se₃ by over half."], "values": {"sites": {"Ir": {"isomer_shift_mm_per_s": 1.3, "quadrupole_splitting_mm_per_s": 0.49, "Vzz_1e21_V_per_m2": 3.16, "asymmetry": 0, "Vzz_axis": "along c"}}}, "structure": {"cell": {"a": 3.137, "c": 7.997}, "sites": [["Sc", "2g", 0, 0, 0.2103], ["Ir", "1c", 0.5, 0.5, 0], ["Sn", "1d", 0.5, 0.5, 0.5]], "relaxed_in": "r²SCAN", "starting_structure": "a calculated one from the Alexandria database"}, "ground_state": {"method": "r²SCAN", "program": "dft", "energy_above_hull_meV_per_atom": 72, "magnetic_order": "none"}, "notes_on_the_results": {"notes": ["The parameters are for atoms at rest. Velocities are for the γ ray of 73 keV. The splitting has the sign of eQVzz, for the ground level's tabulated quadrupole moment Q of +751 mb (Stone, IAEA, INDC(NDS)-0833, 2021).", "By Löwdin's projections in the DFT code, Ir's d orbitals hold 8.09 electrons, and dxy + dx²−y² − (dxz + dyz)/2 − dz² is −0.18, with z along the axis of Vzz. These counts move charge from anions to cations, so they compare only between sites with like neighbours, and to about 0.03 electron. A positive imbalance makes Vzz more positive, but uneven p orbitals, which aren't counted, often outweigh it.", "The isomer shift is against Ir metal, from the density at the nucleus by a straight line that is fitted to the measured shifts of 7 sites. So few sites make the known error itself unsure, and five of them are complex ions, which we calculated in salts of our own choice."]}, "run_times": {"this_property": ["r²SCAN single point with electric field gradients (4 atoms, 12,500 k-points): 2.1 min on 4 vCPUs (Intel Xeon).", "r²SCAN single point with electric field gradients on a coarser k-mesh as a check (4 atoms, 4,732 k-points): 26 s on 4 vCPUs (Intel Xeon).", "r²SCAN single point (4 atoms, 2,700 k-points): 22 s on 4 vCPUs (AMD EPYC).", "Together these used 11 vCPU-minutes."]}}